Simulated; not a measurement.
{"formula": "Fr2CdH4", "space_group": "Pnma", "property": "electric field gradients and quadrupole couplings", "method": {"name": "r²SCAN", "program": "dft", "known_error": "In our tests on 74 crystals, 83 quadrupole couplings of various elements lay typically 10% from the measured ones, and within 25% four times in five, though small ones can be far off."}, "notes": ["The gradients are for atoms at rest. Vzz is the tensor's principal value of largest size. A coupling is the size of eQVzz/h, for the isotope's tabulated quadrupole moment Q (Stone, IAEA, INDC(NDS)-0833, 2021). A site's number counts its element's sites in the structure's order.", "We haven't compared a gradient at Fr1 and Fr2 with measurement, so the known error doesn't cover it.", "Our tests had no ²H.", "The values leave out spin–orbit coupling.", "The remaining notes are on the crystal's structure and ground state.", "Nearly all the compounds of Fr from which the hull is built are copies of like elements' compounds, so a missing competing phase is likelier than usual.", "The gap in r²SCAN is typically 20 to 30% too narrow, by our tests."], "structure": {"cell": {"a": 8.944, "b": 6.641, "c": 11.708}, "sites": [["Fr", "4c", 0.0155, 0.25, 0.1891], ["Fr", "4c", 0.3362, 0.25, 0.907], ["Cd", "4c", 0.259, 0.25, 0.5833], ["H", "4c", 0.1928, 0.25, 0.4342], ["H", "4c", 0.463, 0.25, 0.5932], ["H", "8d", 0.1837, 0.0237, 0.6525]], "relaxed_in": "r²SCAN", "starting_structure": "a guess, made by putting other elements into another crystal's structure, with its cell estimated from like compounds, by learned potentials and a fit to DFT's volumes"}, "values": {"sites": {"Fr1": {"Vzz_1e21_V_per_m2": -3.14, "asymmetry": 0.43}, "Fr2": {"Vzz_1e21_V_per_m2": 5.0, "asymmetry": 0.09}, "Cd": {"Vzz_1e21_V_per_m2": 1.73, "asymmetry": 0.5}, "H1": {"Vzz_1e21_V_per_m2": 0.53, "asymmetry": 0.02, "Vzz_axis": "towards a neighbouring Cd", "isotope": "2H", "quadrupole_coupling_size_MHz": 0.037, "highest_NQR_line_MHz": 0.028}, "H2": {"Vzz_1e21_V_per_m2": 0.57, "asymmetry": 0.01, "Vzz_axis": "along a (towards a neighbouring Cd)", "isotope": "2H", "quadrupole_coupling_size_MHz": 0.04, "highest_NQR_line_MHz": 0.03}, "H3": {"Vzz_1e21_V_per_m2": 0.56, "asymmetry": 0.03, "Vzz_axis": "towards a neighbouring Cd", "isotope": "2H", "quadrupole_coupling_size_MHz": 0.039, "highest_NQR_line_MHz": 0.029}}}, "ground_state": {"method": "r²SCAN", "program": "dft", "energy_above_hull_meV_per_atom": 0, "magnetic_order": "none"}, "run_times": {"this_property": ["r²SCAN single point with electric field gradients (28 atoms, 72 k-points): 14 s on 16 vCPUs (Intel Xeon)."]}}